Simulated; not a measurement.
{"formula": "LiScTl2", "space_group": "P4/mmm", "property": "plasma frequency and Fermi velocity", "method": {"name": "r²SCAN", "program": "The DFT code and BoltzTraP2 26.3.1", "known_error": "In our tests on 28 metals, its plasma frequencies missed the measured ones by 13% in the median and were mostly too high, most of all in the magnets Fe and FeSn, at 1.7 and 2.6 times the measured."}, "notes": ["BoltzTraP2 interpolated the bands from 225 irreducible k-points. The sums over the Fermi surface are at 300 K, without spin–orbit coupling. The plasma frequency is Drude's, unscreened. All electrons are taken to have one mean free path λ, which isn't calculated. Correlations that make electrons heavier are left out."], "caution": "The crystal's structure or ground state is in some doubt; see the notes after the results.", "structure": {"cell": {"a": 4.914, "c": 3.635}, "sites": [["Li", "1a", 0, 0, 0], ["Sc", "1c", 0.5, 0.5, 0], ["Tl", "2e", 0, 0.5, 0.5]], "relaxed_in": "r²SCAN", "starting_structure": "a calculated one from the Open Quantum Materials Database"}, "values": {"plasma_frequency_eV": 5.37, "rms_fermi_velocity_1e5_m_per_s": 7.4, "resistivity_times_mean_free_path_1e-16_ohm_m2": 13.6, "lowest_plasma_frequency_eV": 4.86, "highest_plasma_frequency_eV": 6.26, "resistivity_times_mean_free_path_along_best_axis_1e-16_ohm_m2": 9.11, "resistivity_times_mean_free_path_along_worst_axis_1e-16_ohm_m2": 18.1}, "ground_state": {"method": "r²SCAN", "program": "dft", "energy_above_hull_meV_per_atom": 0, "magnetic_order": "none"}, "notes_on_the_results": {"notes": ["The plasma frequency is 4.86 eV in the ab plane and 6.26 along c, with a root mean square of 5.37. On their own k-mesh, these sums have 0.44 states per eV and atom at the Fermi level.", "The resistivity times λ is 18.1 × 10⁻¹⁶ Ω m² in the ab plane and 9.11 along c, with a harmonic mean of 13.6.", "The remaining notes are on the crystal's structure and ground state.", "Learned potentials relaxed some other structures of this formula and put them higher, and DFT didn't calculate them, so one may still be lower."]}, "run_times": {"this_property": ["r²SCAN single point with band energies, 3 runs (4 atoms, 504 k-points): from 10 s (bands at 90 k-points) to 12 s (bands at 320 k-points) on 4 vCPUs (Intel Xeon), summing to 34 s.", "BoltzTraP2, band interpolation and Boltzmann transport, 2 runs (4 atoms, 3 bands): 8 s (225 irreducible k-points) and 9 s (90 irreducible k-points) on 4 vCPUs (Intel Xeon).", "Together these used 3.4 vCPU-minutes."]}}